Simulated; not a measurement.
{"material": "amorphous SiO₂/largely crystalline HfO₂ with an oxide layer of 50% La and 50% Zr, at 3.6×10¹⁴ cations/cm²", "family": "thinner and thicker dipole layers between amorphous silica and largely crystalline hafnia", "design": {"dopant": "La", "codopant": "Zr", "share": 50, "cations": 4}, "added_cations_1e14_per_cm2": {"La": 1.81, "Zr": 1.81}, "method": "Learned potentials made this structure. NEP89 quenched the two films, and PET-MAD relaxed them, and then, with every mass set to 25 u, melted the middle of the stack at 5000 K, held it at 3200 K for 4.5 ps, cooled it to 1400 K in 9 ps and then to 100 K, and relaxed it. r²SCAN at 500 eV (PAW, Γ point, dipole correction) then relaxed it for up to 12 steps, towards 0.12 eV/Å. Atoms tagged 0 stayed where the potentials put them, and those tagged 2 moved as one body. The undoped stacks' and crystalline oxides' values were calculated beforehand in the DFT code, with the same PAW files. A threshold shift is the vacuum step of a blank, which is the same stack with a layer of HfO₂, less this stack's. The blank's layer has as many cations as this one. What HSE06 adds to the blank is taken from a blank with eight. No cell was tested for whether bonds still join the silica to the hafnia.", "check_against_measurements": "At this dose the method failed its check. With La, Al and Y, mean shifts from the blank were 0.165 V off, where predicting no shift gives 0.166, though the three came out in the measured order. From the stack with no layer, which wasn't the check's zero, they were 0.05 V off. The measured values were interpolated or scaled from other doses, and the other elements and quantities are unchecked at this one. Measured with La alone, in other stacks: −55 mV for each 10¹⁴/cm² (Suarez-Segovia et al., IEEE Electron Device Letters), and −0.35 V from a cap of unknown dose (Sato et al., VLSI Symposium 2008). No measured shift was compared for Zr.", "limits": "There is no silicon channel, gate metal or fixed charge, and the layer was put at the interface by hand. The potentials have no explicit long-range electrostatics. PET-MAD's energies favour large dipoles more than r²SCAN's do, so it probably exaggerates differences between layers. The slab's free faces can set its gap. The melt's height is fixed by an assumed volume for each oxide, which the added thickness mostly repeats.", "note": "This is one small glass. Its step scatters from glass to glass by 0.6 to 1.2 V, depending on the layer, so only the mean of many is a prediction. A state's shares are as the DFT code divides it among the atoms, and another division would give other shares.", "zero_of_the_shifts": "The blank only adds HfO₂ to HfO₂, which should shift nothing, yet its vacuum step lies 0.21 ± 0.05 V from that of the stack with no layer, for an unknown cause. So the zero of these shifts is unsure by about that much, and those from the blank were mostly more negative than the measured ones.", "threshold_shift_of_all_cells_V": {"mean": -0.257, "standard_error": 0.071, "cells": 127, "mean_from_the_stack_with_no_layer": -0.046}, "r2SCAN": {"vacuum_step_hafnia_less_silica_eV": -1.098, "slab_gap_eV": 4.151, "highest_filled_state_shares": {"O": 0.92, "Si": 0.01, "Hf": 0.03, "Zr": 0.0, "La": 0.03}, "lowest_empty_state_shares": {"O": 0.4, "Si": 0.0, "Hf": 0.59, "Zr": 0.01, "La": 0.0}, "threshold_shift_V": -0.982, "largest_force_left_eV_per_angstrom": 0.085, "dopants": {"La": {"effective_coordination_number": 3.37, "oxygen_bond_angstrom": 2.275, "share_of_its_oxygens_on_Si": 0.62, "share_of_its_oxygens_on_Hf": 0.38}, "Zr": {"effective_coordination_number": 5.21, "oxygen_bond_angstrom": 2.075, "share_of_its_oxygens_on_Si": 0.64, "share_of_its_oxygens_on_Hf": 0.64}}, "Si_O_Si_bridges": 42, "oxygens_on_one_Si": 12, "O_O_bonds": 0}, "structure_from_the_learned_potentials": {"cell_angstrom": [10.5, 10.5, 28.0], "elements": "O O O O O Si O Si O O O O Si O Si O Si O Si O O O O Si O Si Si Si O Si O O O Si O Si Si O Si Si O O Si O O Si O Si O O O O O O O Si Si O O O O Si O O O O O O Si O O Si O Hf O O O O Hf Hf O O Hf O O Hf O O Hf O Hf O O O O O Hf O Hf O O O O O O O Hf O O O Hf Hf Hf O O Hf O Hf Hf O O O Hf Hf Hf O O O O O O Hf Hf Hf O O Hf O O O O O O Hf Zr O O O La O O La Zr O O", "tags": "00010111010101100110000000010110111000000010110111001100010111111011110112222121121122112121222212112222122121122112121222111122211211121111121211111111111", "positions_angstrom": [[1.98, 3.914, 8.033], [7.871, 2.614, 8.15], [5.545, 5.747, 6.654], [5.694, 7.99, 10.744], [4.013, 0.08, 6.074], [0.568, 2.234, 13.038], [5.377, 5.428, 10.585], [1.77, 4.433, 11.334], [9.98, 6.447, 5.273], [6.797, 1.49, 12.487], [4.756, 4.007, 8.422], [5.479, 2.745, 10.592], [0.583, 4.335, 8.762], [4.134, 1.304, 12.291], [5.33, 6.657, 11.663], [0.914, 9.46, 9.012], [7.845, 2.907, 6.535], [0.998, 3.062, 11.71], [2.297, 10.159, 9.578], [8.814, 4.104, 6.014], [8.344, 1.584, 5.7], [6.611, 7.559, 8.331], [1.002, 4.284, 5.619], [5.262, 9.753, 6.69], [1.362, 9.98, 6.498], [8.335, 0.04, 6.222], [10.143, 5.045, 6.113], [7.925, 6.911, 13.355], [5.351, 8.254, 6.067], [6.498, 8.359, 15.45], [8.786, 7.196, 12.043], [2.798, 0.661, 8.326], [1.85, 5.425, 12.593], [5.518, 1.372, 11.467], [1.698, 1.166, 13.437], [9.176, 7.733, 5.911], [5.084, 4.227, 6.852], [10.095, 8.07, 7.208], [2.203, 3.553, 6.444], [0.196, 9.522, 7.563], [6.27, 3.27, 6.284], [4.989, 9.603, 8.277], [2.8, 0.41, 12.523], [9.394, 0.018, 7.477], [9.62, 1.493, 12.842], [4.688, 4.05, 10.041], [2.123, 1.965, 6.139], [3.091, 5.955, 13.536], [8.152, 3.568, 13.29], [7.483, 8.278, 14.19], [6.756, 10.362, 6.561], [8.835, 9.25, 5.293], [6.5, 6.301, 12.741], [5.625, 0.038, 10.563], [10.26, 2.956, 8.935], [2.582, 0.539, 6.727], [6.294, 7.138, 6.784], [3.39, 9.02, 9.999], [7.734, 7.048, 6.103], [3.989, 4.738, 14.023], [8.357, 4.751, 9.642], [8.251, 2.25, 12.35], [8.5, 5.947, 14.578], [3.965, 6.89, 12.468], [2.062, 0.327, 11.038], [10.331, 5.324, 7.715], [3.197, 4.053, 10.666], [0.876, 5.127, 10.14], [8.69, 3.196, 9.409], [5.492, 9.626, 15.504], [3.7, 4.014, 6.036], [5.002, 9.216, 9.845], [8.708, 7.674, 19.021], [1.741, 7.391, 21.2], [5.238, 0.708, 22.727], [10.49, 1.021, 20.901], [5.237, 3.515, 22.665], [1.638, 4.935, 18.71], [8.741, 2.14, 21.195], [5.167, 1.15, 16.743], [0.016, 10.448, 17.006], [1.738, 0.708, 22.722], [3.564, 3.66, 18.595], [5.284, 7.701, 18.954], [5.242, 8.768, 22.674], [5.241, 7.392, 21.204], [10.33, 5.144, 16.72], [1.732, 7.601, 19.023], [3.491, 10.056, 22.299], [5.334, 7.195, 15.451], [10.492, 10.058, 22.297], [7.106, 0.422, 17.168], [3.49, 1.022, 20.907], [8.741, 5.955, 22.725], [5.236, 5.954, 22.727], [6.994, 8.8, 20.722], [1.729, 1.126, 17.445], [10.49, 6.274, 20.905], [8.935, 1.235, 17.303], [0.215, 2.474, 17.11], [1.739, 5.954, 22.721], [3.49, 6.275, 20.905], [1.737, 3.515, 22.66], [6.99, 6.276, 20.912], [6.016, 3.035, 16.916], [3.484, 3.544, 20.71], [10.488, 4.804, 22.29], [8.808, 10.21, 18.87], [10.49, 8.795, 20.719], [8.682, 2.433, 18.931], [10.465, 3.814, 18.591], [3.486, 4.805, 22.291], [5.239, 2.14, 21.198], [7.325, 8.167, 16.876], [2.551, 6.965, 14.724], [6.992, 10.058, 22.303], [5.225, 2.43, 19.143], [1.739, 2.14, 21.192], [6.995, 9.34, 18.608], [1.743, 8.766, 22.669], [8.739, 3.516, 22.664], [10.485, 3.546, 20.707], [1.712, 6.37, 17.319], [5.08, 6.348, 17.422], [10.489, 9.042, 18.583], [8.752, 4.962, 18.747], [6.988, 3.549, 20.712], [6.99, 1.025, 20.914], [8.742, 8.767, 22.677], [3.389, 2.253, 17.142], [8.414, 2.371, 10.748], [6.988, 4.805, 22.296], [6.839, 3.83, 18.56], [3.471, 9.074, 18.62], [5.083, 1.683, 14.913], [8.745, 0.709, 22.724], [8.742, 6.469, 17.39], [1.758, 2.399, 19.102], [5.2, 4.971, 18.945], [8.411, 2.732, 15.954], [3.364, 7.715, 17.105], [3.499, 8.798, 20.717], [0.015, 7.625, 17.108], [8.741, 7.394, 21.205], [3.612, 8.75, 15.151], [3.484, 5.171, 17.072], [3.112, 10.202, 16.586], [1.768, 10.186, 18.884], [5.869, 3.648, 14.608], [3.175, 9.6, 13.398], [6.927, 5.498, 17.083], [8.27, 6.913, 9.808], [9.399, 4.1, 15.005], [5.109, 10.2, 18.503], [0.481, 3.308, 14.234]]}, "structure_after_r2SCAN": {"cell_angstrom": [10.5, 10.5, 28.0], "elements": "O O O O O Si O Si O O O O Si O Si O Si O Si O O O O Si O Si Si Si O Si O O O Si O Si Si O Si Si O O Si O O Si O Si O O O O O O O Si Si O O O O Si O O O O O O Si O O Si O Hf O O O O Hf Hf O O Hf O O Hf O O Hf O Hf O O O O O Hf O Hf O O O O O O O Hf O O O Hf Hf Hf O O Hf O Hf Hf O O O Hf Hf Hf O O O O O O Hf Hf Hf O O Hf O O O O O O Hf Zr O O O La O O La Zr O O", "tags": "00010111010101100110000000010110111000000010110111001100010111111011110112222121121122112121222212112222122121122112121222111122211211121111121211111111111", "positions_angstrom": [[1.98, 3.914, 8.033], [7.871, 2.614, 8.15], [5.545, 5.747, 6.654], [5.627, 8.15, 10.732], [4.013, 0.08, 6.074], [0.447, 2.448, 13.009], [5.201, 5.608, 10.47], [1.685, 4.537, 11.283], [9.98, 6.447, 5.273], [6.706, 1.672, 12.527], [4.756, 4.007, 8.422], [5.47, 2.953, 10.677], [0.583, 4.335, 8.762], [4.014, 1.349, 12.059], [5.138, 6.817, 11.562], [0.914, 9.46, 9.012], [7.845, 2.907, 6.535], [0.84, 3.208, 11.636], [2.216, 10.278, 9.586], [8.814, 4.104, 6.014], [8.344, 1.584, 5.7], [6.611, 7.559, 8.331], [1.002, 4.284, 5.619], [5.262, 9.753, 6.69], [1.362, 9.98, 6.498], [8.335, 0.04, 6.222], [10.143, 5.045, 6.113], [7.608, 7.105, 13.282], [5.351, 8.254, 6.067], [5.988, 8.733, 15.113], [8.556, 7.307, 12.024], [2.798, 0.661, 8.326], [1.666, 5.57, 12.494], [5.48, 1.512, 11.436], [1.638, 1.436, 13.375], [9.176, 7.733, 5.911], [5.084, 4.227, 6.852], [10.095, 8.07, 7.208], [2.203, 3.553, 6.444], [0.196, 9.522, 7.563], [6.27, 3.27, 6.284], [4.989, 9.603, 8.277], [2.6, 0.629, 12.345], [9.394, 0.018, 7.477], [9.513, 1.662, 12.894], [4.611, 4.16, 10.022], [2.123, 1.965, 6.139], [2.854, 6.225, 13.403], [8.12, 3.846, 13.018], [7.038, 8.53, 13.911], [6.756, 10.362, 6.561], [8.835, 9.25, 5.293], [6.239, 6.372, 12.689], [5.72, 0.228, 10.481], [10.26, 2.956, 8.935], [2.582, 0.539, 6.727], [6.294, 7.138, 6.784], [3.384, 9.298, 10.137], [7.734, 7.048, 6.103], [3.791, 5.094, 13.995], [8.369, 4.732, 9.666], [8.174, 2.398, 12.294], [8.147, 6.233, 14.59], [3.732, 7.086, 12.276], [1.795, 0.592, 10.91], [10.331, 5.324, 7.715], [3.126, 4.108, 10.674], [0.851, 5.228, 10.065], [8.69, 3.187, 9.404], [4.994, 10.005, 15.119], [3.7, 4.014, 6.036], [4.987, 9.405, 9.868], [8.122, 8.054, 18.64], [1.133, 7.793, 20.835], [4.63, 1.11, 22.362], [9.882, 1.424, 20.536], [4.63, 3.917, 22.3], [1.072, 5.337, 18.463], [8.134, 2.543, 20.83], [4.596, 1.551, 16.393], [-0.583, 10.853, 16.649], [1.13, 1.11, 22.358], [2.962, 4.049, 18.244], [4.716, 8.089, 18.604], [4.634, 9.17, 22.309], [4.634, 7.794, 20.839], [9.9, 5.523, 16.464], [1.119, 8.022, 18.684], [2.884, 10.459, 21.934], [4.801, 7.597, 15.154], [9.884, 10.461, 21.932], [6.526, 0.786, 16.827], [2.882, 1.425, 20.542], [8.133, 6.358, 22.36], [4.628, 6.357, 22.362], [6.387, 9.202, 20.357], [1.142, 1.516, 17.049], [9.882, 6.677, 20.54], [8.325, 1.6, 16.988], [-0.4, 2.914, 16.699], [1.131, 6.357, 22.356], [2.882, 6.677, 20.54], [1.129, 3.917, 22.295], [6.382, 6.678, 20.547], [5.524, 3.387, 16.591], [2.876, 3.947, 20.345], [9.88, 5.206, 21.925], [8.225, 10.598, 18.532], [9.882, 9.197, 20.354], [8.099, 2.827, 18.585], [9.91, 4.208, 18.259], [2.879, 5.207, 21.926], [4.631, 2.543, 20.833], [6.804, 8.561, 16.529], [2.147, 7.259, 14.458], [6.384, 10.46, 21.938], [4.618, 2.826, 18.783], [1.131, 2.542, 20.826], [6.416, 9.706, 18.258], [1.136, 9.168, 22.304], [8.131, 3.919, 22.299], [9.878, 3.948, 20.342], [1.142, 6.744, 17.04], [4.486, 6.713, 17.099], [9.893, 9.423, 18.213], [8.191, 5.342, 18.344], [6.381, 3.951, 20.347], [6.383, 1.428, 20.549], [8.134, 9.169, 22.312], [2.812, 2.634, 16.796], [8.363, 2.31, 10.699], [6.381, 5.208, 21.931], [6.261, 4.246, 18.22], [2.885, 9.497, 18.278], [4.612, 2.064, 14.574], [8.137, 1.111, 22.36], [8.187, 6.832, 16.972], [1.124, 2.78, 18.713], [4.598, 5.353, 18.607], [7.856, 3.052, 15.558], [2.798, 8.09, 16.819], [2.891, 9.201, 20.352], [-0.554, 8.02, 16.735], [8.134, 7.796, 20.84], [3.123, 9.065, 14.894], [2.868, 5.552, 16.773], [2.563, 10.582, 16.251], [1.173, 10.598, 18.502], [5.687, 3.925, 14.284], [2.811, 9.72, 13.07], [6.328, 5.895, 16.771], [8.249, 6.909, 9.797], [9.176, 4.291, 14.856], [4.534, 10.582, 18.156], [0.342, 3.557, 14.163]]}, "run_times": ["melt and quench of 2 cells with the learned potential PET-MAD, 64 runs (155 atoms): 3,767 to 5,596 s each on 4 vCPUs (AMD EPYC, Intel Xeon).", "r²SCAN relaxation, 128 runs (155 atoms): 109 to 782 s each on 16 vCPUs (AMD EPYC, Intel Xeon).", "HSE06 single point, 3 runs (155 atoms): 532 to 714 s each on 16 vCPUs (AMD EPYC, Intel Xeon)."]}